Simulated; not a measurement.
{"formula": "Mg3PdAg2", "space_group": "P-3m1", "property": "orbital make-up of the electronic states", "method": {"name": "r²SCAN, with Löwdin's projections of the states", "program": "our DFT code", "known_error": "In our tests on 61 crystals, our DFT code and VASP agreed within 0.05 eV on a centre and 1 point on a share nine times in ten, but another choice of orbitals often changes a share by 10 to 60% of itself, and typically moves a centre by 0.1 eV, or by 0.3 for an early metal's d and 0.7 for a metal's p."}, "notes": ["Our DFT code projects the states on free atoms' orbitals, made orthogonal by Löwdin's method, and our own script averages over energy, so counts and shares are approximate.", "A shell's centre is the mean energy of the middle 80% of its filled states, over all its element's atoms, and its marks are the means around their 10% and 90% points. Its count includes its share of the bonds, so a formally empty shell has one too.", "Energies are from the Fermi level, and states are counted down to −12 eV. A shell may have gaps between its marks, so its centre is a mean and needn't be a level. Weight in a distant band can pull a mark far out, and the centre too.", "Densities of states are of both spins, and are converged to about 5%, except beside narrow peaks and in dips. Those at the Fermi level are averaged over about 0.1 eV, so beside a steep edge they take in its tail."], "caution": "Some of these results are doubtful; see the notes after them.", "values": {"filled_shells": {"Pd 4d": {"electrons_per_atom": 9.7, "centre_eV": -3.01, "lower_mark_eV": -4.1, "upper_mark_eV": -2.2}, "Ag 4d": {"electrons_per_atom": 9.9, "centre_eV": -5.45, "lower_mark_eV": -6.0, "upper_mark_eV": -4.6}}, "states_at_the_fermi_level_per_eV_per_atom": 0.32, "mean_states_per_eV_per_atom_in_ranges_from_the_fermi_level": {"−1.5 to 0 eV": 0.32, "−0.3 to 0 eV": 0.32, "0 to 0.3 eV": 0.3, "0 to 1.5 eV": 0.26}, "shares_at_the_fermi_level_percent": {"Pd 4d": 8, "Ag 4d": 3, "the rest": 89}, "states_at_the_fermi_level_per_eV_per_atom_of_its_element": {"Pd 4d": 0.16, "Ag 4d": 0.03}}, "structure": {"cell": {"a": 4.603, "c": 11.259}, "sites": [["Mg", "2c", 0, 0, 0.2444], ["Mg", "2d", "1/3", "2/3", 0.0827], ["Mg", "2d", "1/3", "2/3", 0.5889], ["Pd", "2d", "1/3", "2/3", 0.8349], ["Ag", "1a", 0, 0, 0], ["Ag", "1b", 0, 0, 0.5], ["Ag", "2d", "1/3", "2/3", 0.332]], "relaxed_in": "r²SCAN", "starting_structure": "a calculated one from the Alexandria database"}, "ground_state": {"method": "r²SCAN", "program": "our DFT code", "energy_above_hull_meV_per_atom": 5, "magnetic_order": "none"}, "notes_on_the_results": {"notes": ["Within 1.5 eV of the Fermi level the density of states, per eV and atom and averaged over about 0.1 eV, is highest (0.35) at −1.25 eV. Within 1.5 eV of the Fermi level it is lowest (0.22) at +1.15 eV.", "The rest of the states lies in shells that aren't named, such as most elements' outer s, or in no orbital, as between the atoms. At the Fermi level it is so large that the named shells are a poor description. Most metals' empty p shells aren't projected on, so their neighbours' counts and shares take in part of that weight.", "The remaining notes are on the crystal's structure and ground state.", "Another structure of this formula, one from Alexandria in space group P4/mmm, lies 5 meV per atom below the crystal."]}, "run_times": {"this_property": ["Our DFT code, r²SCAN single point with density of states (12 atoms, 324 k-points, 1,734-point k-mesh for the density of states): 16 s on 16 vCPUs (AMD EPYC)."]}}